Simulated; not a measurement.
{"formula": "C13H13BrN2O2", "space_group": "P2_1", "property": "orbital make-up of the electronic states", "method": {"name": "r²SCAN+rVV10, with Löwdin's projections of the states", "program": "our DFT code", "known_error": "In our tests on 61 crystals, our DFT code and VASP agreed within 0.05 eV on a centre and 1 point on a share nine times in ten, but another choice of orbitals often changes a share by 10 to 60% of itself, and typically moves a centre by 0.1 eV, or by 0.3 for an early metal's d and 0.7 for a metal's p."}, "notes": ["Our DFT code projects the states on free atoms' orbitals, made orthogonal by Löwdin's method, and our own script averages over energy, so counts and shares are approximate.", "A shell's centre is the mean energy of the middle 80% of its filled states, over all its element's atoms, and its marks are the means around their 10% and 90% points. Its count includes its share of the bonds, so a formally empty shell has one too.", "Energies are from the valence-band top, and states are counted down to −12 eV. A shell may have gaps between its marks, so its centre is a mean and needn't be a level. Weight in a distant band can pull a mark far out, and the centre too.", "The shares of the highest filled and the lowest empty state are means over any states that are degenerate with them. Those within 0.3 eV can differ, since a flatter band nearby can outweigh that state.", "The rest of the states lies in shells that aren't named, such as most elements' outer s, or in no orbital, as between the atoms.", "These states are calculated without spin–orbit coupling, which would split Br 4p.", "The remaining notes are on the crystal's structure and ground state.", "In a crystal of molecules, the gap in r²SCAN+rVV10 was typically 35 to 45% narrower than by G₀W₀ in our tests."], "caution": "Some of these results are doubtful; see the notes after them.", "structure": {"cell": {"a": 10.312, "b": 5.587, "c": 11.038, "beta": 108.85}, "sites": [["C", "2a", 0.0041, 0, 0.3712], ["C", "2a", 0.0089, 0.2209, 0.3152], ["C", "2a", 0.0937, 0.3534, 0.015], ["C", "2a", 0.1084, 0.8287, 0.766], ["C", "2a", 0.1223, 0.3869, 0.6553], ["C", "2a", 0.2335, 0.7132, 0.7904], ["C", "2a", 0.242, 0.4913, 0.7358], ["C", "2a", 0.3093, 0.1673, 0.0892], ["C", "2a", 0.3786, 0.3685, 0.7608], ["C", "2a", 0.3825, 0.9287, 0.1253], ["C", "2a", 0.3989, 0.858, 0.2646], ["C", "2a", 0.4348, 0.6688, 0.6167], ["C", "2a", 0.4517, 0.4223, 0.6608], ["H", "2a", -0.0086, 0.3117, 0.0158], ["H", "2a", 0.0918, 0.4037, 0.9188], ["H", "2a", 0.0966, 0.9164, 0.4334], ["H", "2a", 0.102, 1.0003, 0.8092], ["H", "2a", 0.1273, 0.214, 0.6123], ["H", "2a", 0.1378, 0.498, 0.0816], ["H", "2a", 0.3271, 0.7931, 0.8526], ["H", "2a", 0.3206, 0.7925, 0.061], ["H", "2a", 0.3252, 0.9418, 0.3031], ["H", "2a", 0.3619, 0.1735, 0.7551], ["H", "2a", 0.3898, 0.664, 0.2692], ["H", "2a", 0.412, 0.3063, 0.5775], ["H", "2a", 0.4666, 0.3694, 0.9593], ["O", "2a", 0.1733, 0.1388, 0.0545], ["O", "2a", 0.3635, 0.3598, 0.0899], ["N", "2a", 0.4198, 0.8631, 0.5788], ["N", "2a", 0.4794, 0.445, 0.8804], ["Br", "2a", 0.1794, 0.3838, 0.3512]], "relaxed_in": "r²SCAN+rVV10", "starting_structure": "a measured one from the Crystallography Open Database"}, "values": {"filled_shells": {"C 2p": {"electrons_per_atom": 2.7, "centre_eV": -5.37, "lower_mark_eV": -9.7, "upper_mark_eV": -2.0}, "H 1s": {"electrons_per_atom": 0.7, "centre_eV": -5.9, "lower_mark_eV": -10.1, "upper_mark_eV": -3.0}, "O 2p": {"electrons_per_atom": 4.4, "centre_eV": -4.47, "lower_mark_eV": -8.2, "upper_mark_eV": -1.6}, "N 2p": {"electrons_per_atom": 3.7, "centre_eV": -3.67, "lower_mark_eV": -8.0, "upper_mark_eV": -0.2}, "Br 4p": {"electrons_per_atom": 5.0, "centre_eV": -2.75, "lower_mark_eV": -5.9, "upper_mark_eV": -1.2}}, "shares_within_0.3_eV_of_the_valence_band_top_percent": {"N 2p": 64, "C 2p": 15, "H 1s": 11, "O 2p": 1, "Br 4p": 1, "the rest": 7}, "shares_within_0.3_eV_of_the_conduction_band_bottom_percent": {"C 2p": 87, "H 1s": 2, "Br 4p": 2, "O 2p": 1, "N 2p": 1, "the rest": 8}, "shares_of_the_highest_filled_state_percent": {"N 2p": 66, "C 2p": 14, "H 1s": 10, "O 2p": 2, "Br 4p": 1, "the rest": 7}, "shares_of_the_lowest_empty_state_percent": {"C 2p": 88, "H 1s": 2, "Br 4p": 1, "O 2p": 1, "the rest": 8}}, "ground_state": {"method": "r²SCAN+rVV10", "program": "our DFT code", "energy_above_hull_meV_per_atom": 266, "magnetic_order": "none"}, "notes_on_the_results": {"notes": ["What a shell has below the lowest energy that is counted, as in the 2s bands of N, O and F, is left out, so its count can be short. That limit may run through a band here, so the marks and centres of H 1s may depend on it.", "The remaining notes are on the crystal's structure and ground state.", "Its volume ends 6% smaller than in the measured structure from which it began. The calculation leaves out thermal and zero-point expansion."]}, "run_times": {"this_property": ["Our DFT code, r²SCAN+rVV10 single point with density of states (62 atoms, 45 k-points, 360-point k-mesh for the density of states): 3.5 min on 16 vCPUs (AMD EPYC)."]}}